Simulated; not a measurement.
{"film": "amorphous In–Ga–Zn oxide (In:Ga:Zn = 1:3:6)", "defect": "one H in an oxygen vacancy", "method": "Plane-wave PAW DFT in VASP 6.6.1, with the potentials In_d, Ga_d_GW, Zn, O and H, at 450 eV, in a periodic amorphous cell of about 72 metal atoms, made self-consistent at the one k-point (¼, ¼, ¼). Each run begins with a rough one in PBEsol, which in a charged cell gives a BRMIX warning, as it starts from neutral atoms. Every run is a single point at a structure that r²SCAN relaxed in our DFT code, in a cell that a learned potential had quenched. A defect's structure is a minimum from a search about one site. It needn't be the lowest there, nor its charge the stable one. The cell has one defect for about 100 O, and a uniform background cancels any charge. Its O are matched to the perfect film's by the least movement, which also names any vacant site, and a distance from the defect is from the nearest of that site and its H. r²SCAN and LAK are meta-GGAs, and HSE06 is a screened hybrid. A quadrupole coupling, as NMR sees it, is C_Q = eQV_zz/h, where V_zz is the largest principal value in size of the electric field gradient at the nucleus, with the atoms at rest and no spin. η is that tensor's asymmetry, from 0 to 1, and near 1 the sign of C_Q means little. Q is 2.85783 for ²H, −25.58 for ¹⁷O, 772 for ¹¹⁵In, 107 for ⁷¹Ga and 122 for ⁶⁷Zn, in mb (Pyykkö, Mol. Phys. 116, 1328, 2018), the last good to 8%. The cores are frozen, so their polarisation is left out. The atoms described are any H, any hydroxyl's O, the nearest metal to any H on metal and, where electrons are trapped, the nearby metal or pair of metals whose spheres gain most s electrons in r²SCAN. Beside an H, those must also match the metals that hold the electrons in our DFT code. If that leaves no O or no metal, the most changed one is added, which is that within 4 Å whose 1s level the defect moves most, up or down. In, Ga and Zn count as bonded to O within 2.65, 2.35 and 2.5 Å, and to H within 2.45, 2.2 and 2.25, and H to O within 1.3.", "film's_making": "The film is modelled by 8 cubic, periodic and stoichiometric cells of 154 atoms, with no surface and no hydrogen of their own. A learned potential cooled each from a melt, at 10 K/ps from 1,900 to 700 K, at no pressure. r²SCAN relaxed the cells to zero pressure, though a cube keeps a shear stress of about 1 GPa, and aged them: it put a vacancy (neutral, and +2) or a proton at each O, or a hydride beside each metal atom, relaxed, undid that and relaxed again, and kept any form that was over 0.04 eV lower with no O–O or metal–metal bond. A wider search can still find lower ones. A sputtered or ALD film isn't made so, and its structure may differ.", "known_errors": "Against PySCF's r²SCAN with all electrons in 11 small molecules, the gradients at In, Ga and Zn were on average 10 to 12% too small with the usual potentials, and 2 to 4% with semicore ones, which free the next s and p shells. With either they were about 4% too small at O, and 3% too large at H. In four cells of amorphous InGaZnO₄, semicore potentials raised In's by 10%, Ga's by 9% and Zn's by 4%. No value here is corrected for that. In five defects' cells with the usual potentials, a cutoff of 600 eV or four k-points moved an element's in r²SCAN by under 1% on average. No larger cell was tried, and no second code has repeated a film.", "lab_check": "Against seven measured couplings of Zn, Ga and O in crystalline oxides and hydroxides, r²SCAN's median miss was 20%, which misses our bar of 15%, LAK's 20% and HSE06's 18%. r²SCAN's were 20 to 26% too small at three Ga, 43% at the one Zn, and up to 17% too large at three O. With semicore potentials, which we tried afterwards, its median miss was 18%. We found none at In or H, or in a film.", "series": "Quadrupole couplings: single H atoms in oxygen vacancies in amorphous In–Ga–Zn oxide (In:Ga:Zn = 1:3:6)", "cell": {"name": "cell 6, site 73", "atoms_with_no_defect": "In7 Ga21 Zn42 O84", "side_Å": 12.43, "film's_density_g/cm³": 5.44}, "charge": "+1", "hydrogen_is": "H on metal", "metals_about_the_vacant_site_in_the_perfect_film": "Ga2Zn2", "atoms_within_4_Å_of_the_defect_or_described_below,_by_their_numbers_in_this_cell,_xyz_in_Å": "the vacant site: -0.36 -0.26 0.04; H 153: 0.00 0.00 0.00; Ga 16: 1.50 -0.29 -0.50; Zn 58: -0.96 -0.55 1.76; O 105: -2.16 -1.53 0.33; Zn 42: -1.19 1.76 -1.01; Ga 15: -1.85 -1.42 -1.41; O 97: -1.55 0.24 -2.06; O 142: 2.59 0.93 0.31; O 116: 0.83 -0.33 2.65; O 82: 2.01 -2.04 -0.23; O 138: 1.83 0.09 -2.34; O 114: -0.34 -2.38 -2.06; O 146: 0.73 2.60 -1.33; Ga 19: 1.94 2.65 0.12; O 84: -2.65 0.29 2.33; O 139: -2.10 2.55 0.51; O 112: -1.05 -2.26 2.77; Zn 50: 2.67 0.31 2.18; Ga 26: 0.94 -3.31 -1.06; Zn 49: 0.62 -1.09 -3.30; Ga 14: 1.43 1.87 -2.92; Zn 53: -2.44 -3.01 1.53; O 140: 1.08 3.32 1.52; Zn 59: 0.90 -2.28 3.13", "nuclei": [{"nucleus": "²H of atom 153", "is": "an H on metal", "neighbours_(and_how_many_O_each_metal_has)": "Ga at 1.61 Å (3 O), Zn at 2.08 Å (4 O); nearest O at 2.59 and 2.67 Å", "C_Q_MHz": {"r²SCAN": 0.066, "LAK": 0.068, "HSE06": 0.067}, "η": {"r²SCAN": 0.16, "LAK": 0.16, "HSE06": 0.17}}, {"nucleus": "¹⁷O of atom 105", "is": "the most changed O within 4 Å", "neighbours_(and_how_many_O_each_metal_has)": "Ga at 1.77 Å (4 O), Zn at 1.92 Å (4 O), Zn at 2.11 Å (4 O)", "from_the_defect_Å": 2.22, "in_the_perfect_film": "Ga at 1.78 Å (4 O), Zn at 1.91 Å (4 O), Zn at 2.31 Å (6 O)", "moved_from_there_Å": 1.13, "in_the_perfect_film_in_r²SCAN": {"C_Q_MHz": 4.36, "η": 0.96}, "C_Q_MHz": {"r²SCAN": -4.18, "LAK": -3.93, "HSE06": -4.37}, "η": {"r²SCAN": 0.79, "LAK": 0.77, "HSE06": 0.78}}, {"nucleus": "⁷¹Ga of atom 16", "is": "the nearest metal to an H on metal", "neighbours": "O at 1.83, 1.84 and 1.90 Å; H at 1.61 Å; nearest metal Zn at 2.99 Å", "from_the_defect_Å": 1.61, "in_the_perfect_film": "O at 1.82, 1.83, 1.87 and 1.90 Å; nearest metal Ga at 3.05 Å", "moved_from_there_Å": 0.09, "in_the_perfect_film_in_r²SCAN": {"C_Q_MHz": -10.8, "η": 0.92}, "C_Q_MHz": {"r²SCAN": 14.7, "LAK": 14.8, "HSE06": 15.0}, "η": {"r²SCAN": 0.0, "LAK": 0.01, "HSE06": 0.05}}], "other_atoms_within_4_Å": {"columns": "the atom (and its neighbours), its distance from the defect in Å, C_Q in MHz in the perfect film in r²SCAN, the same here in r²SCAN, LAK and HSE06, and η here in r²SCAN", "rows": ["Zn 58 (4 O and 1 H, was 4 O) 1.85 23.3 -16.5 -16.8 -17.2 0.50", "Zn 42 (4 O, was 5 O) 2.35 -17.8 -21.8 -22.1 -22.9 0.77", "Ga 15 (4 O) 2.39 -29.7 -25.5 -25.6 -26.8 0.90", "O 97 (GaZn2) 2.46 4.04 3.86 3.55 4.03 0.77", "O 142 (Ga2Zn) 2.77 4.26 3.73 3.50 3.88 0.74", "O 116 (Zn4) 2.80 -1.71 1.82 1.77 1.81 0.95", "O 82 (Ga2Zn) 2.87 5.83 5.78 5.41 6.00 0.38", "O 138 (Ga2Zn2) 2.97 -2.65 -2.27 -2.21 -2.39 0.39", "O 114 (Ga2Zn2) 2.98 -1.68 -2.00 -1.88 -2.13 0.53", "O 146 (InGa2Zn) 3.01 -1.62 -1.66 -1.59 -1.70 0.42", "Ga 19 (4 O) 3.28 -16.2 -17.7 -17.8 -18.8 0.80", "O 84 (Ga2Zn) 3.29 5.35 4.67 4.34 4.86 0.84", "O 139 (GaZn3) 3.33 -2.20 -2.54 -2.35 -2.68 0.75", "O 112 (GaZn3) 3.46 2.94 3.04 2.84 3.16 0.55", "Zn 50 (4 O) 3.46 -15.6 -14.5 -14.8 -15.3 0.67", "Ga 26 (4 O) 3.49 -19.4 -18.8 -18.8 -19.7 0.51", "Zn 49 (4 O) 3.53 15.4 15.0 15.1 15.2 0.88", "Ga 14 (4 O) 3.74 16.4 17.1 17.2 17.9 0.83", "Zn 53 (4 O) 3.76 -22.3 -26.6 -26.8 -27.8 0.74", "O 140 (GaZn2) 3.81 4.54 4.51 4.19 4.70 0.81", "Zn 59 (4 O) 3.90 -25.2 -27.1 -27.3 -28.3 0.86"]}, "run_times": ["r²SCAN ground state, with core levels and field gradients, in VASP, 2 runs (154 atoms): 425 to 434 s each on 16 vCPUs (Intel Xeon).", "LAK ground state, with core levels and field gradients, in VASP (154 atoms): 614 s on 16 vCPUs (AMD EPYC).", "HSE06 ground state, with core levels and field gradients, in VASP (154 atoms): 1,834 s on 16 vCPUs (Intel Xeon)."]}